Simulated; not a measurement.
{"formula": "Ba2CuMn(P2O7)2", "space_group": "P1", "property": "surface energy and band edges", "of": {"face": "(0 1 0)", "terminations": ["MnO2, with O at 0.39 Å beneath it as cut", "2 O, with Cu at 0.22 Å beneath it as cut"]}, "method": {"name": "r²SCAN+U (U = 1.7 eV on Mn) on a slab", "program": "dft"}, "notes": ["The cut breaks 4.9 Ba–O (2.82 to 2.84 Å), 2.5 Cu–O (2.34 Å) and 2.5 Mn–O (2.17 Å) bonds per nm², for the two new faces together.", "The slab's two sides differ, so its energy and stress are their means, and any pair of numbers is in the order of the terminations.", "With a U, the d or f electrons at a face may have several states, and no other was sought.", "The slab is bare and stoichiometric. A learned potential (PET-OMat) chose its cut.", "The remaining notes are on the crystal's structure and ground state.", "r²SCAN binds monovalent Cu in oxides too weakly against divalent Cu and the metal, by about 0.1 eV for each Cu atom in our test against measurement. So it makes Cu₂O unstable against CuO and Cu, though the real one is stable.", "r²SCAN+U can choose the wrong magnetic order, or give one to a crystal that really has none."], "caution": "Some of these results are doubtful; see the notes after them.", "structure": {"cell": {"a": 5.322, "b": 7.369, "c": 7.601, "alpha": 102.76, "beta": 91.21, "gamma": 94.46}, "sites": [["Ba", "1a", 0, 0, 0], ["Ba", "1a", 0.4129, 0.5505, 0.8628], ["Cu", "1a", 0.0173, 0.1288, 0.5338], ["Mn", "1a", 0.4035, 0.3915, 0.3358], ["P", "1a", 0.4991, 0.9597, 0.3369], ["P", "1a", 0.5107, 0.0409, 0.7167], ["P", "1a", 0.9115, 0.5079, 0.1422], ["P", "1a", 0.927, 0.5928, 0.535], ["O", "1a", 0.1151, 0.4438, 0.5311], ["O", "1a", 0.1333, 0.3852, 0.1252], ["O", "1a", 0.2867, 0.1626, 0.7245], ["O", "1a", 0.2964, 0.1042, 0.3477], ["O", "1a", 0.4395, 0.7936, 0.1873], ["O", "1a", 0.4827, 0.894, 0.5247], ["O", "1a", 0.5008, 0.9324, 0.863], ["O", "1a", 0.6582, 0.5093, 0.5462], ["O", "1a", 0.6612, 0.3898, 0.1302], ["O", "1a", 0.7632, 0.0598, 0.3359], ["O", "1a", 0.7642, 0.1561, 0.721], ["O", "1a", 0.9219, 0.6285, 0.0049], ["O", "1a", 0.9416, 0.6474, 0.3389], ["O", "1a", 0.9991, 0.7686, 0.6731]], "relaxed_in": "r²SCAN+U (U = 1.7 eV on Mn)", "starting_structure": "a calculated one from the Materials Project", "slab": {"atoms": 132, "thickness_A": 21.5, "surface_cell": {"a": 9.19, "b": 9.37, "gamma": 110.0}}}, "values": {"mean_surface_energy_J_per_m2": null, "ionisation_energy_eV": null, "electron_affinity_eV": null}, "ground_state": {"method": "r²SCAN+U", "program": "dft", "energy_above_hull_meV_per_atom": 5, "magnetic_order": "antiferromagnetic"}, "notes_on_the_results": {"notes": ["As cut, the slab seems to have an electric field inside, from a polar cut or from charge that passes between its sides, and it wasn't relaxed. Another termination of this face needn't have one. Such a field tilts a slab's levels, and makes its energy depend on its thickness. So its figures are unreliable, and none is given as a value.", "The remaining notes are on the crystal's structure and ground state.", "The crystal has moments on Cu, which has no U, and in our tests on such compounds the gap in r²SCAN+U was typically a third of HSE06's."], "on_the_method": {"known_error": "None applies, since it gives no value."}}, "run_times": {"this_property": ["The learned potential PET-OMat, first guess at the structure, which DFT may not use (44 atoms): 19 s on 4 vCPUs (AMD EPYC).", "The learned potential PET-OMat, screening and relaxations of candidate slabs, 2 runs: 8.1 min (at most 96 atoms, 7 faces) and 13 min (at most 200 atoms, 8 faces) on 16 vCPUs (AMD EPYC).", "r²SCAN+U single point, 6 runs (spin-polarised): from 2.1 min (44 atoms, 60 k-points) to 25 min (132 atoms, 36 k-points, cell with vacuum) on 16 vCPUs (Intel Xeon), summing to 75 min.", "r²SCAN+U single point with band energies, 2 runs (44 atoms, bands at 1 k-point, spin-polarised): 39 s (3×3×3 k-mesh) and 69 s (36 k-points) on 16 vCPUs (Intel Xeon).", "HSE06 single point with band energies (44 atoms, 3×3×3 k-mesh, bands at 3 k-points, spin-polarised): 4.8 min on 32 vCPUs (Intel Xeon).", "Together these used 29 vCPU-hours.", "These runs were for 2 cuts of its faces together."]}}